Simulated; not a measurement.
{"formula": "C19H14FN3O3", "space_group": "P-1", "property": "refractive index and optical absorption", "method": {"name": "r²SCAN+rVV10 by independent particles, moved to HSE06's gap, without excitons, local fields, phonons or spin–orbit coupling", "program": "dft", "known_error": "In our tests on three crystals of molecules or rare-gas atoms the refractive index was 6 to 9% too high, partly because their relaxed cells are denser than the measured ones."}, "notes": ["Local fields, which are strong in a molecule or a molecular ion, would lower the index most along its bonds, and can halve the birefringence, though they hardly changed a carbonate's.", "The onsets rest on HSE06's gap, which is too narrow in such crystals, and leave out excitons, which lower a real edge and so take back much of that error, or reverse it. In our two tests, that gap lay 0.3 and 0.4 eV above the measured edge of absorption.", "Coordinates of k are in the reciprocal axes of the conventional cell.", "The remaining notes are on the crystal's structure and ground state.", "In a crystal of molecules, the gap in r²SCAN+rVV10 was typically 35 to 45% narrower than by G₀W₀ in our tests."], "caution": "The crystal's structure or ground state is in some doubt; see the notes after the results.", "structure": {"cell": {"a": 9.268, "b": 9.193, "c": 10.972, "alpha": 104.77, "beta": 110.92, "gamma": 102.39}, "sites": [["C", "2i", -0.0467, 0.309, 0.3777], ["C", "2i", -0.0164, 0.1812, 0.8168], ["C", "2i", -0.0075, 0.3478, 0.2647], ["C", "2i", 0.0254, 0.2252, 0.5877], ["C", "2i", 0.131, 0.8505, 0.4271], ["C", "2i", 0.0488, 0.2587, 0.4717], ["C", "2i", 0.1511, 0.8717, 0.3126], ["C", "2i", 0.1486, 0.7532, 0.8792], ["C", "2i", 0.1844, 0.6568, 0.6131], ["C", "2i", 0.2083, 0.9193, 0.9232], ["C", "2i", 0.1402, 0.2532, 0.8311], ["C", "2i", 0.2217, 0.6779, 0.9666], ["C", "2i", 0.1568, 0.3347, 0.2822], ["C", "2i", 0.1618, 0.2746, 0.7173], ["C", "2i", 0.2513, 0.2893, 0.3863], ["C", "2i", 0.339, 1.0106, 0.0538], ["C", "2i", 0.3531, 0.7663, 0.0967], ["C", "2i", 0.408, 0.9306, 0.1372], ["C", "2i", 0.5039, 0.7426, 0.4579], ["H", "2i", -0.0337, 0.167, 0.9062], ["H", "2i", 0.0015, 0.4727, 0.2793], ["H", "2i", 0.1533, 0.9787, 0.8548], ["H", "2i", 0.173, 0.5495, 0.9352], ["H", "2i", 0.2354, 0.8949, 0.5286], ["H", "2i", 0.2724, 0.9299, 0.324], ["H", "2i", 0.2452, 0.296, 0.9324], ["H", "2i", 0.2828, 0.3348, 0.7293], ["H", "2i", 0.3869, 0.1399, 0.0905], ["H", "2i", 0.3808, 0.7237, 0.4504], ["H", "2i", 0.4083, 0.7078, 0.1656], ["H", "2i", 0.498, 0.658, 0.3647], ["H", "2i", 0.4436, 0.136, 0.5361], ["H", "2i", 0.4566, 0.3196, 0.36], ["O", "2i", 0.1456, 0.4601, 0.1289], ["O", "2i", 0.1924, 0.2443, 0.4724], ["O", "2i", 0.3594, 0.3878, 0.209], ["N", "2i", 0.2953, 0.6189, 0.6112], ["N", "2i", 0.2232, 0.3959, 0.2034], ["N", "2i", 0.401, 0.2842, 0.4177], ["F", "2i", 0.466, 0.9826, 0.734]], "relaxed_in": "r²SCAN+rVV10", "starting_structure": "a measured one from the Crystallography Open Database"}, "values": {"refractive_index_at_long_wavelengths": 1.81, "electronic_permittivity": 3.27, "refractive_index_at_589_nm": 1.88, "refractive_index_at_589_nm_by_polarisation": {"at 38° from b": 1.65, "at 24° from a": 1.84, "at 43° from c": 2.11}, "birefringence_at_long_wavelengths": 0.373, "birefringence_at_589_nm": 0.46, "abbe_number": 14, "onset_of_direct_absorption_at_1_per_μm_eV": 3.52, "onset_above_band_gap_eV": 0.03, "onset_of_direct_absorption_at_10_per_μm_eV": 3.61, "direct_absorption_at_589_nm_per_μm": 0, "efficiency_of_an_ideal_solar_cell_0.5_μm_thick_by_direct_absorption_percent": 1.1}, "ground_state": {"method": "r²SCAN+rVV10", "program": "dft", "energy_above_hull_meV_per_atom": 360, "magnetic_order": "none"}, "notes_on_the_results": {"notes": ["Every transition is moved up by 0.81 eV, which makes the least direct gap 3.52 eV, as in HSE06. The band gap in HSE06 is 3.49 eV, and without phonons nothing is absorbed between the two.", "The transition across r²SCAN+rVV10's least direct gap, at a point near k = (0.07, 0.27, −0.12), is weak: its Kane energy 2|p|²/m is 0.12 eV, as a mean over polarisations. The first transition at that point whose mean Kane energy is 1 eV or more lies 0.76 eV higher. But absorption is strong just above that gap, so the transition across the least direct gap doesn't describe the edge.", "Some polarisation reaches 1 per μm at 3.52 eV, and at 4.23 eV all of them do, a spread of 0.71 eV. The first polarisation lies at 18° from c and the last at 45° from b, 79° apart.", "Up to 11 eV, the mean ε₂, smoothed by 0.1 eV, has peaks of 2.1 at 3.9 eV, 3.6 at 4.3 eV, 4.5 at 6.1 eV and 1.5 at 8.9 eV.", "The remaining notes are on the crystal's structure and ground state.", "The crystal's relaxation moved far from the starting structure.", "Its volume ends 6% smaller and its cell's b ends 8% shorter than in the measured structure from which it began. The calculation leaves out thermal and zero-point expansion."]}, "run_times": {"this_property": ["HSE06 single point with band energies (80 atoms, 12 k-points, bands at 7 k-points): 48 s on 32 vCPUs (Intel Xeon).", "r²SCAN+rVV10 single point with independent-particle optics (80 atoms, 3×3×3 k-mesh, 322 bands, k·p interpolation between the k-points): 2.0 min on 16 vCPUs (Intel Xeon).", "r²SCAN+rVV10 single point with independent-particle optics (80 atoms, 3×3×3 k-mesh, 1 k-point for the optics, 112 empty bands): 72 s on 16 vCPUs (Intel Xeon).", "Together these used 76 vCPU-minutes."]}}